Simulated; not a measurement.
{"formula": "C10H6O2N2F6", "space_group": "P-1", "property": "spin–orbit splittings at the band edges", "method": {"name": "r²SCAN with spin–orbit coupling", "program": "dft", "known_error": "In our tests on 11 semiconductors with no atom heavier than tellurium, r²SCAN's split-off energies were typically 5% under the measured ones (in Carrier and Wei, arXiv:cond-mat/0403409), while its gaps are usually too narrow, and its spin splittings have had only one test against measurement (Sakano et al., arXiv:1205.3005)."}, "notes": ["The bands, and so the gap, were made self-consistent with spin–orbit coupling, with no atom moved.", "The crystal has an inversion, which with time reversal keeps every level twofold, so no band's spins are split.", "Coordinates of k are in the reciprocal axes of the conventional cell.", "The remaining notes are on the crystal's structure and ground state.", "In a crystal of molecules, the gap in r²SCAN+rVV10 was typically 35 to 45% narrower than by G₀W₀ in our tests."], "values": {"r²SCAN_gap_without_the_coupling_eV": 3.26, "r²SCAN_gap_with_the_coupling_eV": 3.26, "valence_top_at": "zone-boundary point k = (0, 0.5, −0.5)", "conduction_bottom_at": "Γ", "valence_spin_splitting_meV": 0, "valence_spin_splitting_coefficient_α_eV_Å": 0, "conduction_spin_splitting_meV": 0, "conduction_spin_splitting_coefficient_α_eV_Å": 0}, "structure": {"cell": {"a": 5.079, "b": 5.027, "c": 9.766, "alpha": 93.91, "beta": 91.66, "gamma": 90.99}, "sites": [["C", "2i", 0.0192, 0.2027, 0.1047], ["C", "2i", 0.1894, 0.982, 0.9005], ["C", "2i", 0.1875, 0.7522, 0.3802], ["C", "2i", 0.2091, 0.1838, 1.0043], ["C", "2i", 0.2401, 0.5403, 0.2627], ["H", "2i", 0.1535, 0.5408, 0.7512], ["H", "2i", 0.3362, 0.9691, 0.8223], ["H", "2i", 0.37, 0.3265, 1.0056], ["O", "2i", 0.4681, 0.508, 0.229], ["N", "2i", 0.0249, 0.4072, 0.2112], ["F", "2i", 0.0673, 0.184, 0.612], ["F", "2i", 0.264, 0.6618, 0.501], ["F", "2i", 0.3272, 0.9748, 0.3632]], "relaxed_in": "r²SCAN+rVV10", "starting_structure": "a measured one from the Crystallography Open Database"}, "ground_state": {"method": "r²SCAN+rVV10", "program": "dft", "energy_above_hull_meV_per_atom": 213, "magnetic_order": "none"}, "notes_on_the_results": {"notes": ["Without the coupling, neither edge is a threefold level that lies clear of the other bands, so no split-off energy is given.", "The remaining notes are on the crystal's structure and ground state.", "Its volume ends 10% smaller and its cell's b ends 7% shorter than in the measured structure from which it began. The calculation leaves out thermal and zero-point expansion."]}, "run_times": {"this_property": ["r²SCAN single point (26 atoms, 40 k-points): 12 s on 4 vCPUs (Intel Xeon).", "r²SCAN single point (26 atoms, 160 k-points): 9 s on 16 vCPUs (AMD EPYC).", "r²SCAN single point with band energies, 2 runs (26 atoms, 40 k-points): 7 s (bands at 44 k-points) and 12 s (bands at 142 k-points) on 16 vCPUs.", "r²SCAN+SOC single point with band energies (26 atoms, 40 k-points, with a search for the band edges over many further k-points): 12 s on 16 vCPUs (AMD EPYC).", "Together these used 11 vCPU-minutes."]}}